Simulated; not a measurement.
{"formula": "Al2V4O9", "space_group": "C2/c", "property": "phonon spectrum", "method": {"name": "harmonic phonons by finite displacements in r²SCAN+U", "program": "Our DFT code for the forces and phonopy 4.13 for the interpolation, with our own scripts for the force constants and sums", "known_error": "In our tests of r²SCAN, 11 of 136 crystals with a measured structure had an imaginary mode, and in 7 crystals whose lowest mode was at 20i to 73i cm⁻¹, VASP's lay within 9 cm⁻¹ of it."}, "notes": ["The force constants are from frozen waves at 6 distinct wavevectors, on a superlattice that is at least 9 Å across.", "The LO–TO splitting is from Born charges and ε∞ found by perturbation theory in our DFT code with PBEsol+U, on the crystal as relaxed in PBEsol+U, with a U of 2.4 eV on V, so the longitudinal modes and the highest frequency are less sure than the rest.", "The optical frequencies at Γ are without the shift of the longitudinal modes.", "The zone's boundary is listed only where a wave doubles the cell.", "The dispersion's lines are in the reciprocal axes of the conventional cell, and run from Γ up to the wave that doubles the primitive cell. A point with * is interpolated, which is least sure for the lowest branches, and can make a real mode imaginary. At ζ = 0 the longitudinal modes have their shift for that direction. On a superlattice under 10 Å across, a low mode with * can be off by half or more, as one was in our test of HfVGe.", "A negative frequency is an imaginary one.", "Wavevectors q are in the reciprocal axes of the conventional cell.", "The remaining notes are on the crystal's structure and ground state.", "In our tests on oxides, the gap in r²SCAN with a U missed measured ones by 0.5 eV on average, and was about as often too wide as too narrow.", "r²SCAN+U can choose the wrong magnetic order, or give one to a crystal that really has none.", "With a U, an order of the d orbitals can distort a crystal far more than it really does."], "caution": "Some of these results are doubtful; see the notes after them.", "structure": {"cell": {"a": 8.612, "b": 4.951, "c": 13.522, "beta": 90.79}, "sites": [["Al", "8f", 0.001, 0.0047, 0.1504], ["V", "8f", 0.1643, 0.5, 0.0169], ["V", "8f", 0.165, 0.4909, 0.8139], ["O", "4e", 0, 0.2917, 0.25], ["O", "8f", 0.0098, 0.3272, 0.914], ["O", "8f", 0.1467, 0.1419, 0.7525], ["O", "8f", 0.1605, 0.1953, 0.4141], ["O", "8f", 0.1735, 0.1471, 0.0859]], "relaxed_in": "r²SCAN+U (U = 1 eV on V)", "starting_structure": "a calculated one from the Alexandria database"}, "values": {"has_imaginary_modes": true, "most_imaginary_frequency_cm-1": -184, "most_imaginary_at": "q = (1, 0, 0)", "highest_frequency_cm-1": 742, "optical_frequencies_at_gamma_cm-1": [109, 114, 118, 124, 190, 203, 204, 220, 222, 236, 237, 247, 249, 257, 274, 275, 288, 290, 291, 303, 307, 308, 317, 322, 328, 335, 335, 338, 347, 364, 372, 377, 384, 384, 387, 388, 390, 398, 398, 401, 403, 405, 407, 410, 414, 420, 427, 432, 436, 441, 451, 456, 475, 475, 479, 483, 484, 484, 492, 492, 499, 500, 504, 512, 549, 549, 553, 568, 573, 578, 583, 588, 590, 594, 600, 606, 624, 627, 639, 644, 649, 650, 686, 702, 709, 715, 722], "highest_longitudinal_frequency_at_gamma_cm-1": 734, "frequencies_at_zone_boundary_cm-1": {"q = (1, 0, 0)": [-184, 159, 162, 167, 173, 177, 184, 192, 195, 196, 202, 212, 223, 227, 229, 240, 263, 264, 266, 266, 271, 278, 292, 299, 301, 309, 309, 312, 313, 317, 320, 325, 335, 353, 357, 362, 364, 366, 369, 375, 375, 386, 393, 403, 410, 417, 418, 421, 422, 424, 434, 437, 440, 454, 454, 455, 467, 473, 477, 481, 499, 506, 516, 518, 530, 532, 536, 537, 543, 550, 554, 555, 576, 586, 600, 601, 601, 604, 625, 628, 648, 656, 670, 673, 689, 692, 701, 722, 722, 725], "q = (1, 0, 1/2)": [-67, -67, 165, 165, 173, 173, 188, 188, 198, 198, 207, 207, 223, 223, 230, 230, 253, 253, 272, 272, 280, 280, 286, 286, 304, 304, 309, 309, 322, 322, 324, 324, 344, 344, 364, 364, 369, 369, 372, 372, 387, 387, 398, 398, 402, 402, 419, 419, 429, 429, 434, 434, 438, 438, 456, 456, 479, 479, 487, 487, 491, 491, 519, 519, 531, 531, 537, 537, 547, 547, 552, 552, 584, 584, 595, 595, 604, 604, 627, 627, 652, 652, 672, 672, 689, 689, 713, 713, 722, 722], "q = (0, 0, 1/2)": [58, 58, 61, 61, 108, 108, 159, 159, 182, 182, 222, 222, 252, 252, 259, 259, 270, 270, 274, 274, 292, 292, 300, 300, 320, 320, 325, 325, 329, 329, 352, 352, 363, 363, 380, 380, 387, 387, 394, 394, 402, 402, 404, 404, 414, 414, 414, 414, 427, 427, 428, 428, 444, 444, 466, 466, 479, 479, 484, 484, 492, 492, 497, 497, 503, 503, 541, 541, 570, 570, 574, 574, 578, 578, 590, 590, 603, 603, 626, 626, 645, 645, 646, 646, 692, 692, 709, 709, 719, 719], "q = (1/2, 1/2, 1/2)": [149, 156, 166, 168, 180, 183, 186, 188, 199, 209, 213, 216, 225, 230, 232, 234, 260, 262, 263, 269, 282, 285, 296, 298, 302, 303, 320, 326, 328, 330, 349, 350, 353, 359, 361, 369, 372, 374, 381, 382, 389, 389, 393, 395, 407, 411, 417, 419, 430, 430, 434, 442, 448, 450, 453, 456, 473, 477, 478, 487, 497, 502, 514, 516, 528, 529, 530, 535, 537, 544, 557, 561, 573, 576, 582, 587, 604, 610, 628, 634, 651, 661, 662, 667, 679, 683, 701, 701, 739, 739], "q = (1/2, 1/2, 0)": [151, 152, 165, 173, 177, 186, 188, 189, 194, 200, 212, 217, 227, 231, 234, 245, 246, 263, 263, 269, 280, 290, 297, 298, 305, 305, 322, 325, 329, 330, 347, 350, 353, 356, 360, 361, 371, 380, 383, 384, 387, 388, 395, 396, 405, 406, 417, 427, 429, 436, 441, 444, 447, 447, 452, 460, 465, 477, 479, 486, 494, 508, 513, 517, 523, 528, 531, 537, 539, 543, 557, 563, 566, 578, 582, 592, 605, 607, 629, 636, 648, 659, 663, 669, 678, 684, 700, 703, 735, 742]}, "dispersion_cm-1": {"(ζ, 0, 0)": {"ζ = 0": [0, 0, 0, 109, 114, 120, 124, 190, 203, 204, 222, 227, 236, 237, 247, 249, 257, 275, 283, 288, 290, 291, 303, 307, 308, 317, 322, 328, 335, 338, 339, 347, 364, 372, 383, 384, 387, 387, 390, 398, 398, 401, 402, 403, 405, 409, 410, 420, 422, 429, 432, 436, 442, 451, 456, 475, 475, 479, 483, 484, 492, 493, 498, 499, 501, 504, 548, 549, 553, 568, 573, 578, 583, 583, 588, 590, 600, 606, 624, 627, 633, 644, 649, 650, 686, 697, 709, 715, 722, 727], "ζ = 1/2*": [-11, 83, 123, 130, 143, 153, 169, 171, 212, 213, 219, 222, 227, 242, 246, 249, 251, 256, 260, 270, 283, 288, 301, 302, 305, 308, 317, 318, 320, 330, 331, 340, 348, 352, 365, 366, 370, 373, 375, 384, 390, 394, 395, 398, 409, 413, 418, 422, 432, 432, 434, 441, 448, 453, 455, 462, 464, 478, 481, 483, 499, 499, 509, 514, 517, 520, 530, 539, 554, 559, 569, 573, 575, 579, 591, 593, 601, 615, 617, 620, 641, 650, 657, 675, 680, 697, 708, 711, 724, 730], "ζ = 1": [-184, 159, 162, 167, 173, 177, 184, 192, 195, 196, 202, 212, 223, 227, 229, 240, 263, 264, 266, 266, 271, 278, 292, 299, 301, 309, 309, 312, 313, 317, 320, 325, 335, 353, 357, 362, 364, 366, 369, 375, 375, 386, 393, 403, 410, 417, 418, 421, 422, 424, 434, 437, 440, 454, 454, 455, 467, 473, 477, 481, 499, 506, 516, 518, 530, 532, 536, 537, 543, 550, 554, 555, 576, 586, 600, 601, 601, 604, 625, 628, 648, 656, 670, 673, 689, 692, 701, 722, 722, 725]}, "(0, ζ, 0)": {"ζ = 0": [0, 0, 0, 112, 114, 118, 124, 190, 203, 205, 220, 222, 236, 237, 247, 249, 257, 274, 275, 288, 291, 292, 303, 308, 310, 317, 328, 335, 335, 338, 347, 352, 364, 372, 377, 384, 384, 387, 388, 390, 398, 398, 401, 403, 407, 410, 414, 416, 421, 427, 433, 436, 441, 451, 456, 475, 479, 482, 483, 484, 484, 493, 499, 500, 502, 512, 527, 549, 553, 568, 568, 574, 583, 588, 590, 594, 600, 606, 624, 627, 639, 644, 649, 650, 686, 695, 702, 709, 715, 734], "ζ = 1/2*": [111, 153, 159, 160, 165, 188, 190, 194, 199, 213, 221, 227, 228, 230, 230, 244, 244, 266, 266, 276, 279, 281, 285, 289, 302, 310, 324, 325, 326, 329, 351, 352, 354, 360, 370, 373, 375, 377, 381, 384, 388, 391, 394, 404, 405, 407, 419, 423, 430, 431, 434, 437, 444, 447, 452, 463, 465, 468, 482, 488, 489, 505, 508, 514, 523, 523, 533, 536, 544, 550, 552, 559, 574, 576, 582, 589, 603, 612, 627, 635, 657, 658, 661, 672, 680, 686, 701, 703, 733, 741], "ζ = 1": [-184, 159, 162, 167, 173, 177, 184, 192, 195, 196, 202, 212, 223, 227, 229, 240, 263, 264, 266, 266, 271, 278, 292, 299, 301, 309, 309, 312, 313, 317, 320, 325, 335, 353, 357, 362, 364, 366, 369, 375, 375, 386, 393, 403, 410, 417, 418, 421, 422, 424, 434, 437, 440, 454, 454, 455, 467, 473, 477, 481, 499, 506, 516, 518, 530, 532, 536, 537, 543, 550, 554, 555, 576, 586, 600, 601, 601, 604, 625, 628, 648, 656, 670, 673, 689, 692, 701, 722, 722, 725]}, "(0, 0, ζ)": {"ζ = 0": [0, 0, 0, 109, 114, 118, 124, 190, 203, 204, 220, 222, 236, 237, 247, 249, 257, 274, 275, 288, 290, 291, 303, 307, 308, 317, 322, 328, 335, 338, 347, 359, 364, 372, 380, 384, 386, 387, 390, 398, 398, 399, 401, 403, 405, 410, 413, 420, 420, 428, 432, 436, 446, 451, 456, 475, 475, 479, 483, 484, 492, 493, 498, 499, 500, 504, 539, 549, 553, 568, 573, 578, 583, 584, 588, 593, 600, 606, 624, 627, 639, 644, 649, 650, 686, 690, 703, 709, 715, 722], "ζ = 1/4*": [30, 30, 56, 88, 89, 141, 144, 157, 191, 202, 219, 222, 245, 248, 253, 255, 259, 269, 277, 285, 292, 294, 296, 305, 313, 316, 320, 327, 333, 343, 348, 353, 361, 371, 374, 384, 386, 387, 393, 397, 399, 401, 403, 405, 406, 411, 414, 418, 422, 427, 431, 433, 444, 448, 459, 472, 477, 479, 483, 485, 489, 495, 496, 498, 502, 504, 539, 545, 561, 569, 573, 577, 580, 582, 589, 591, 601, 605, 625, 627, 641, 645, 648, 649, 688, 693, 704, 709, 717, 722], "ζ = 1/2": [58, 58, 61, 61, 108, 108, 159, 159, 182, 182, 222, 222, 252, 252, 259, 259, 270, 270, 274, 274, 292, 292, 300, 300, 320, 320, 325, 325, 329, 329, 352, 352, 363, 363, 380, 380, 387, 387, 394, 394, 402, 402, 404, 404, 414, 414, 414, 414, 427, 427, 428, 428, 444, 444, 466, 466, 479, 479, 484, 484, 492, 492, 497, 497, 503, 503, 541, 541, 570, 570, 574, 574, 578, 578, 590, 590, 603, 603, 626, 626, 645, 645, 646, 646, 692, 692, 709, 709, 719, 719]}}, "density_of_states": {"bin_width_cm-1": 40, "percent_of_modes": [0, 0, 1, 3, 5, 7, 7, 7, 7, 10, 9, 8, 6, 7, 6, 4, 5, 4, 2], "percent_imaginary": 0.2}, "mean_frequency_cm-1": null, "zero_point_energy_meV_per_atom": null, "vibrational_entropy_J_per_K_mol_atoms": null, "isochoric_heat_capacity_J_per_K_mol_atoms": null}, "ground_state": {"method": "r²SCAN+U", "program": "our DFT code", "energy_above_hull_meV_per_atom": 30, "magnetic_order": "antiferromagnetic", "kind_of_order_is_decided_in_this_method": false}, "notes_on_the_results": {"notes": ["There are imaginary modes at 2 of the 6 wavevectors that were calculated. The lowest calculated mode is 184i cm⁻¹ at the zone-boundary point q = (1, 0, 0). It has 73% of its kinetic energy on O and 26% on V. O moves furthest. So the crystal would distort at 0 K, unless zero-point motion prevents it. Heat can make such a structure stable, which harmonic phonons can't show.", "The sums over the modes don't count as values, since they need every mode to be real. With every imaginary mode, which is 0.2% of all, taken as a real one of the same size, the sums over the zone give a mean frequency of 416 cm⁻¹, a zero-point energy of 77.4 meV per atom, and at 298 K an entropy of 14.0 and a heat capacity of 17.8 J/(K·mol of atoms).", "The forces are those of its calculated antiferromagnetic order at 0 K.", "Its d or f orbitals are ordered, and how its modes split depends on which of their states the search found.", "The remaining notes are on the crystal's structure and ground state.", "The crystal's relaxation began in space group P-3c1 with 30 atoms in the primitive cell, and didn't keep that symmetry.", "The magnetic order is undecided, since the states that were compared may fill their orbitals differently.", "In rougher runs, whose k-points may differ, another magnetic order has nearly the lowest one's energy, and a gap in r²SCAN+U that is about 0.5 eV wider.", "Against the structure on which the magnetic orders were first compared, the lowest one's relaxation shifts atoms by up to 0.05 Å."]}, "run_times": {"this_property": ["Our DFT code, r²SCAN+U single point, 206 runs (spin-polarised): from 82 s (60 atoms, 96 k-points) to 11 min (120 atoms, 48 k-points) on 16 vCPUs (AMD EPYC), summing to 23 h.", "Our DFT code, PBEsol+U single point, 4 runs (60 atoms, spin-polarised): from 15 s (24 k-points) to 75 s (96 k-points) on 16 vCPUs (AMD EPYC), summing to 2.5 min.", "Our DFT code, PBEsol+U search for the lowest filling of the orbitals (60 atoms, 6 k-points, spin-polarised, light settings): 1.9 min on 16 vCPUs (AMD EPYC).", "Our DFT code, PBEsol+U relaxation (60 atoms, 36 k-points, spin-polarised, 7 steps): 51 s on 16 vCPUs (AMD EPYC).", "Our DFT code, PBEsol+U single point with band energies, 2 runs (60 atoms, 72 k-points, spin-polarised): 69 s (bands at 26 k-points) and 2.1 min (bands at 82 k-points) on 16 vCPUs (AMD EPYC).", "Our DFT code, PBEsol+U DFPT permittivity and Born charges with their ground state (60 atoms, 40 k-points, 160-point k-mesh for the field's response in a reduced basis, spin-polarised): 15 min on 32 vCPUs (AMD EPYC).", "phonopy, phonon spectrum and thermal properties from given force constants (30 atoms): 22 s on 4 vCPUs (AMD EPYC).", "phonopy, phonon density of states from given force constants (30 atoms): 9 s on 4 vCPUs (AMD EPYC).", "phonopy, phonon dispersion from given force constants (30 atoms): 2 s on 4 vCPUs (AMD EPYC).", "Together these used 374 vCPU-hours."]}}